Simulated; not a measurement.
{"formula": "SrMnSn", "space_group": "P4/nmm", "property": "electronic permittivity and Born charges", "method": {"name": "HSE06 perturbation theory, with the ions held, on the structure from r²SCAN, in its magnetic order", "program": "dft", "known_error": "In our tests of HSE06 on 15 magnetic insulators, beside four in which it gave no value or didn't finish, the electronic permittivity was typically 6% from the measured one, and no crystal's mean error was much over 10%, except in two compounds of Eu, whose values were 20 and 51% too high."}, "notes": ["The structure's stability wasn't tested in HSE06.", "The remaining notes are on the crystal's structure and ground state.", "The ground state's two gaps alone don't show whether spin–orbit coupling has inverted the bands.", "r²SCAN can choose the wrong magnetic order, or give one to a crystal that really has none."], "caution": "Some of these results are doubtful; see the notes after them.", "values": {"electronic_permittivity": null, "refractive_index": null, "principal_refractive_indices": null, "birefringence": null, "reflectance_below_the_gap": null, "electronic_polarisability_Å3_per_formula_unit": null, "electronic_permittivity_tensor": null, "born_charges_e": null}, "structure": {"origin_choice": 2, "cell": {"a": 4.675, "c": 7.704}, "sites": [["Sr", "2c", 0.25, 0.25, 0.3255], ["Mn", "2a", 0.75, 0.25, 0], ["Sn", "2c", 0.25, 0.25, 0.7891]], "relaxed_in": "r²SCAN", "starting_structure": "a measured one from the Crystallography Open Database"}, "ground_state": {"method": "r²SCAN", "program": "dft", "energy_above_hull_meV_per_atom": 0, "magnetic_order": "antiferromagnetic"}, "notes_on_the_results": {"notes": ["The numbers that follow are only as calculated, and are too unsure to count as results. The response to a field didn't converge with the k-points of our usual mesh, and a run on a finer one gave no result. In HSE06 the least direct gap is under our limit of 0.3 eV, below which the response to a field may not be converged.", "Electronic permittivity ε∞, with the ions held: 15.08 in the plane of a and b and 11.75 along c, with a mean of 13.97. Well below the gap and above the vibrations, the mean gives a refractive index of 3.738, and the birefringence is 0.456, with the lower index for a field along c.", "Born charges in e, as means over directions: Sr +2.47, Mn +0.91 (principal values +0.21, +1.26 and +1.26), Sn −3.38 (principal values −3.70, −3.70 and −2.75).", "Where the gap without exact exchange is narrow or closed, as it is here, HSE06's electronic permittivity can be far off.", "Spin–orbit coupling may invert the bands, and these values, which leave it out, could then be far off.", "The remaining notes are on the crystal's structure and ground state.", "Calculated moments can open a gap as narrow as this crystal's in one that is really a metal, as r²SCAN's do in TaSe₂, though a real gap may also be wider."]}, "run_times": {"this_property": ["HSE06 single point (12 atoms, 32 k-points, spin-polarised): 25 s on 16 vCPUs (AMD EPYC).", "HSE06 DFPT permittivity and Born charges with their ground state (12 atoms, 32 k-points, spin-polarised): 24 min on 32 vCPUs (AMD EPYC).", "PBEsol+U single point, 5 runs (12 atoms, spin-polarised): from 8 s (16 k-points, light settings) to 28 s (256 k-points) on 4 vCPUs (AMD EPYC), summing to 65 s.", "PBEsol+U search for the lowest filling of the orbitals, 2 runs (12 atoms, 9 k-points, spin-polarised, light settings): 4 to 8 s each on 4 vCPUs (AMD EPYC).", "PBEsol+U single point with band energies, 4 runs (12 atoms, 256 k-points, spin-polarised): from 11 s (bands at 24 k-points) to 37 s (bands at 242 k-points) on 16 vCPUs (AMD EPYC), summing to 84 s.", "HSE06 DFPT permittivity and Born charges with their ground state, unfinished (12 atoms, 128 k-points, spin-polarised): 10 h on 32 vCPUs (AMD EPYC).", "Together these used 333 vCPU-hours."]}}